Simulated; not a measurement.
{"fragment": "SiF2", "formula": "SiF2", "face": "Mo(321)", "about": "Part of a network of reactions for the thermal atomic layer deposition of Mo on itself. The slab was cut from the crystal at rev-vdW-DF2's lattice (a = 3.149 Å), and is 8.2 Å thick, with its lowest 45% of atoms held. It has narrow (110) terraces, between close-packed steps. In rev-vdW-DF2's tests of this slab with Cl, CO and an adatom, a finer k-mesh than the energies' moved an energy of adsorption by up to 0.02 eV (0.9%), a wider cell (where the site was the same) by 0.010 eV (0.5%), and more held layers by 0.007 eV (0.4%), where the percentages are of those energies' mean size.", "method": "Plane-wave PAW DFT. rev-vdW-DF2 made the structures and vibrations, from starts that learned potentials proposed, and r²SCAN+rVV10, optB88-vdW and RPBE are single points on those structures. optB88-vdW is close kin to rev-vdW-DF2, so their agreement shows little, and RPBE has no dispersion, so it binds large fragments too weakly. A star marks what is adsorbed. Each fragment is alone in its cell on a clean face, where a film that grows is crowded and rough. Energies are electronic, with no zero-point energy unless they say so. The slab is Mo66, with its lowest 30 atoms held, in a cell of 1.11 nm² by 22.5 Å, with a dipole correction. Its k-mesh is 2×2 shifted for structures and 3×3 for energies, which are extrapolated from a Gaussian smearing of 0.2 eV. Each energy had a search for lower electronic states. rev-vdW-DF2's also tested for a magnet, and the other methods have spin only where it found one. Free molecules and solids were relaxed in rev-vdW-DF2 too, in cells and meshes of their own, and each method has one cutoff for them and the slab. Atoms count as bonded within 1.22 times the sum of their covalent radii plus 0.1 Å, and hollows of different stacking aren't told apart. Wavenumbers are with the slab held still, so by the reduced mass the stretch of a bond to one of its atoms is too low, by up to about half where that atom is much the lighter.", "search": "The learned potential PET-MAD relaxed 112 starts, which were made by docking it at random sites. It then tried 64 changes to the lowest. Another learned potential relaxed 144 more starts. DFT relaxed 5 of the proposed structures.", "known_errors": ["Against 9 binding energies of H, O and small molecules on Ru, Rh and Ir, derived from measurements, the mean absolute error was 0.33 eV (29% of the mean size) in rev-vdW-DF2, 0.49 (43%) in r²SCAN+rVV10, 0.33 (29%) in optB88-vdW and 0.29 (25%) in RPBE. In rev-vdW-DF2, all of them were too strong. RPBE's error is mostly that of NH₃ and two alkanes, which it binds too weakly or not at all. In rev-vdW-DF2, 7 differences between them of over 0.2 eV (0.61 on average) were 25% off, and 100% had the right sign. So rev-vdW-DF2 missed our pass mark (0.2 eV and 25%, with differences under 50% off and 85% right in sign). Trends between faces are barely tested. No measured case had a halogen, a precursor or a large ligand, or was on Mo or a compound.", "A random 75 early fragments were searched again, about three times as hard and from another seed. In rev-vdW-DF2 that found a state over 0.1 eV lower (3% of a mean formation energy) in 6 of them, by at most 0.8 eV. The larger ones among them had had about 50 to 65 starts on PET-MAD, where later ones have 112."], "first_starts_that_became_something_else_on_PET-MAD": {"SiF* + F*": 13}, "adsorption_energy_eV": {"reaction": "SiF2(g) → SiF2*", "rev-vdW-DF2": -2.97, "r²SCAN+rVV10": -3.53, "optB88-vdW": -2.87, "RPBE": -2.39, "range": "1.14 eV, 39% of their mean size (0.66 eV without RPBE)", "signs": "agree"}, "formation_energy_eV": {"reaction": "2 HF(g) + SiH4(g) → SiF2* + 3 H2(g)", "rev-vdW-DF2": -4.06, "r²SCAN+rVV10": -4.38, "optB88-vdW": -4.06, "RPBE": -3.27, "range": "1.11 eV, 28% of their mean size (0.32 eV without RPBE)", "signs": "agree"}, "desorption": {"about": "Whole, by detailed balance with an ideal gas, assuming that every collision sticks with no barrier, on 15 sites a nm². It may react sooner. The adsorbate's atoms vibrate harmonically on a rigid slab, with imaginary modes and those under 50 cm⁻¹ raised to that, which understates the entropy of what is loosely bound.", "°C": [200, 300, 400], "rev-vdW-DF2_zero_point_change_on_adsorbing_eV": 0.04, "free_energy_of_adsorption_at_10_Pa_eV": {"rev-vdW-DF2": [-1.67, -1.42, -1.17], "r²SCAN+rVV10": [-2.24, -1.98, -1.73], "optB88-vdW": [-1.58, -1.32, -1.07], "RPBE": [-1.1, -0.84, -0.59]}, "log10_rate_constant_per_s": {"rev-vdW-DF2": [-13.8, -8.5, -4.8], "r²SCAN+rVV10": [-19.8, -13.5, -9.0], "optB88-vdW": [-12.8, -7.7, -4.1], "RPBE": [-7.7, -3.4, -0.5], "range": [12.1, 10.1, 8.5], "range_without_RPBE": [7.0, 5.8, 4.9]}}, "in_rev-vdW-DF2": {"bonded": "Si to 5 Mo; F to 1 Mo", "bonds_to_the_slab_Å": {"Si2–Mo(s)": [2.54, 2.54, 2.92, 2.94, 3.06], "F3–Mo(s)": [2.26]}, "own_bonds_Å": {"F1–Si2": 1.64, "Si2–F3": 1.75}, "bader_charge_e": -0.63, "bader_charges_e": {"F1": -0.87, "Si2": 1.1, "F3": -0.86}, "work_function_eV": {"clean": 4.45, "with_it": 4.79}, "d_band_centre_of_the_bonded_atoms_when_clean_eV": -0.21, "largest_move_of_a_slab_atom_Å": 0.1, "wavenumbers_cm-1": "85 94 132 149 210 230 366 539 756", "poses_and_their_eV_above_it_on_the_structures_mesh": [["Si to 5 Mo; F to 1 Mo", 0.0], ["Si to 5 Mo; F to 1 Mo", 0.2], ["F to 1 Mo; Si to 4 Mo", 0.22]], "structure_Å": "F1 0.00 0.00 2.08; Si2 0.42 -0.98 0.83; F3 0.21 -2.42 1.81; Mo(s) 1.41 -2.80 -1.43; Mo(s) -0.63 -0.91 -1.48; Mo(s) 0.35 1.52 -0.71; Mo(s) 2.35 -0.39 -0.69; Mo(s) -0.56 -3.62 0.06"}, "run_times": ["a search for a fragment's poses with the learned potential PET-MAD (69 atoms): 339 s on 16 vCPUs (Intel Xeon).", "relaxations with a learned potential, and not DFT (69 atoms): 28 s on one shared H100.", "rev-vdW-DF2 relaxation of a slab, 6 runs (66 to 69 atoms): 29 to 212 s each on 16 vCPUs (AMD EPYC, Intel Xeon).", "rev-vdW-DF2 single point on a slab, with a search for lower electronic states, 3 runs (66 to 69 atoms): 15 to 1,128 s each on 16 vCPUs (AMD EPYC, Intel Xeon).", "r²SCAN+rVV10 single point on a slab, with a search for lower electronic states, 2 runs (66 to 69 atoms): 109 to 159 s each on 16 vCPUs (AMD EPYC).", "optB88-vdW single point on a slab, with a search for lower electronic states, 2 runs (66 to 69 atoms): 31 to 51 s each on 16 vCPUs (AMD EPYC).", "RPBE single point on a slab, with a search for lower electronic states, 2 runs (66 to 69 atoms): 29 to 52 s each on 16 vCPUs (AMD EPYC).", "rev-vdW-DF2 force constants of an adsorbate by finite differences in the DFT code (69 atoms): 484 s on 16 vCPUs (Intel Xeon)."]}